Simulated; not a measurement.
{"series": "exchange with a surface group, as the face changes (reaction: Al(CH₃)₃(g) + H* → Al(CH₃)₂* + CH₄(g); crystal: 4H-SiC; cover of the other sites: H)", "what_changes": "the face", "about": "These values are gathered from the members' own records, and the series may have further members that aren't given here. A pair of members is compared in the methods that have both. The methods disagree on it if two put it in opposite orders, each by more than any stated margin, and it's otherwise too close to tell if one is within that margin. Signs are counted likewise. A percentage is null where the mean size is within the margin. Agreement between methods doesn't show that they're right.", "quantities": [{"quantity": "the barrier from the lowest earlier minimum on the surface to the saddle, in eV", "methods_and_checks": [{"for": ["(000-1) with bilayer steps, at a surface Si atom at a step's edge", "(0001), at a surface Si atom"], "about": "Plane-wave PAW DFT on slabs in the DFT code, with no zero-point terms. A learned potential proposed the structures, r²SCAN+rVV10 converged them, and any other method is a single point on those. This sort of step hasn't been checked against measurements. Where 17 of our saddles' energies from the gas were set against experiments, mostly for small molecules on silicon and metals, r²SCAN+rVV10 was off by 0.38 eV on average (70% of their mean size), and too low in 16. On the same structures the error was 0.30 eV (55%) in rev-vdW-DF2, 0.28 eV (51%) in RPBE. RPBE has no dispersion term, so can put a state that dispersion binds, as it does a large adsorbed molecule, far too high. The methods' agreement is therefore also counted without it. A value “on a cluster” is a hybrid's on the slab, corrected to the named method on a cluster that is cut from it, and so isn't independent of that hybrid's."}, {"for": ["(0001) with bilayer steps, at a surface C atom at a step's edge"], "about": "Plane-wave PAW DFT on slabs in the DFT code, with no zero-point terms. A learned potential proposed the structures, r²SCAN+rVV10 converged them, and any other method is a single point on those. This sort of step hasn't been checked against measurements. Where 17 of our saddles' energies from the gas were set against experiments, mostly for small molecules on silicon and metals, r²SCAN+rVV10 was off by 0.38 eV on average (70% of their mean size), and too low in 16. On the same structures the error was 0.30 eV (55%) in rev-vdW-DF2, 0.28 eV (51%) in RPBE. RPBE has no dispersion term, so can put a state that dispersion binds, as it does a large adsorbed molecule, far too high. The methods' agreement is therefore also counted without it."}], "members": [{"member": "(000-1) with bilayer steps, at a surface Si atom at a step's edge", "r²SCAN+rVV10": 1.8, "CCSD(T) on a cluster": 2.06, "HSE06-D3(BJ)": 1.83, "rev-vdW-DF2": 1.75, "RPBE": 1.87, "ωB97M-V": 2.1}, {"member": "(0001) with bilayer steps, at a surface C atom at a step's edge", "r²SCAN+rVV10": 1.8, "HSE06-D3(BJ)": 1.81, "rev-vdW-DF2": 1.79, "RPBE": 2.0, "ωB97M-V": 2.04}, {"member": "(0001), at a surface Si atom", "r²SCAN+rVV10": 1.57, "CCSD(T) on a cluster": 1.83, "HSE06-D3(BJ)": 1.59, "rev-vdW-DF2": 1.54, "RPBE": 1.82, "ωB97M-V": 1.89}], "agreement": {"margin": 0.03, "all methods but CCSD(T) on a cluster and RPBE": {"on_each_member's_sign": {"agree": 3, "disagree": 0}, "on_each_pair's_order": {"agree": 2, "disagree": 1}}, "all methods": {"on_each_member's_sign": {"agree": 3, "disagree": 0}, "on_each_pair's_order": {"agree": 2, "disagree": 1}}, "HSE06-D3(BJ) against r²SCAN+rVV10": {"on_each_member's_sign": {"agree": 3, "disagree": 0}, "on_each_pair's_order": {"agree": 2, "disagree": 0, "too_close_to_tell": 1}, "mean_difference": 0.02, "mean_absolute_difference_as_percent_of_the_mean_size": 1.2, "mean_absolute_difference_in_changes_between_members_as_percent_of_their_mean_size": 8.7}, "rev-vdW-DF2 against r²SCAN+rVV10": {"on_each_member's_sign": {"agree": 3, "disagree": 0}, "on_each_pair's_order": {"agree": 2, "disagree": 0, "too_close_to_tell": 1}, "mean_difference": -0.03, "mean_absolute_difference_as_percent_of_the_mean_size": 1.7, "mean_absolute_difference_in_changes_between_members_as_percent_of_their_mean_size": 17.4}, "ωB97M-V against r²SCAN+rVV10": {"on_each_member's_sign": {"agree": 3, "disagree": 0}, "on_each_pair's_order": {"agree": 2, "disagree": 0, "too_close_to_tell": 1}, "mean_difference": 0.287, "mean_absolute_difference_as_percent_of_the_mean_size": 16.6, "mean_absolute_difference_in_changes_between_members_as_percent_of_their_mean_size": 34.8}, "RPBE against r²SCAN+rVV10": {"on_each_member's_sign": {"agree": 3, "disagree": 0}, "on_each_pair's_order": {"agree": 2, "disagree": 0, "too_close_to_tell": 1}, "mean_difference": 0.173, "mean_absolute_difference_as_percent_of_the_mean_size": 10.1, "mean_absolute_difference_in_changes_between_members_as_percent_of_their_mean_size": 78.3}, "CCSD(T) on a cluster against r²SCAN+rVV10": {"on_each_member's_sign": {"agree": 2, "disagree": 0}, "on_each_pair's_order": {"agree": 1, "disagree": 0}, "mean_difference": 0.26, "mean_absolute_difference_as_percent_of_the_mean_size": 15.4, "mean_absolute_difference_in_changes_between_members_as_percent_of_their_mean_size": 0.0}}}, {"quantity": "the largest rise on the whole way from the reactants to the products, any desorption included, in eV", "methods_and_checks": [{"for": ["(000-1) with bilayer steps, at a surface Si atom at a step's edge", "(0001), at a surface Si atom"], "about": "Plane-wave PAW DFT on slabs in the DFT code, with no zero-point terms. A learned potential proposed the structures, r²SCAN+rVV10 converged them, and any other method is a single point on those. This sort of step hasn't been checked against measurements. Where 17 of our saddles' energies from the gas were set against experiments, mostly for small molecules on silicon and metals, r²SCAN+rVV10 was off by 0.38 eV on average (70% of their mean size), and too low in 16. On the same structures the error was 0.30 eV (55%) in rev-vdW-DF2, 0.28 eV (51%) in RPBE. RPBE has no dispersion term, so can put a state that dispersion binds, as it does a large adsorbed molecule, far too high. The methods' agreement is therefore also counted without it. A value “on a cluster” is a hybrid's on the slab, corrected to the named method on a cluster that is cut from it, and so isn't independent of that hybrid's."}, {"for": ["(0001) with bilayer steps, at a surface C atom at a step's edge"], "about": "Plane-wave PAW DFT on slabs in the DFT code, with no zero-point terms. A learned potential proposed the structures, r²SCAN+rVV10 converged them, and any other method is a single point on those. This sort of step hasn't been checked against measurements. Where 17 of our saddles' energies from the gas were set against experiments, mostly for small molecules on silicon and metals, r²SCAN+rVV10 was off by 0.38 eV on average (70% of their mean size), and too low in 16. On the same structures the error was 0.30 eV (55%) in rev-vdW-DF2, 0.28 eV (51%) in RPBE. RPBE has no dispersion term, so can put a state that dispersion binds, as it does a large adsorbed molecule, far too high. The methods' agreement is therefore also counted without it."}], "members": [{"member": "(000-1) with bilayer steps, at a surface Si atom at a step's edge", "r²SCAN+rVV10": 1.8, "CCSD(T) on a cluster": 2.06, "HSE06-D3(BJ)": 1.83, "rev-vdW-DF2": 1.75, "RPBE": 2.0, "ωB97M-V": 2.1}, {"member": "(0001) with bilayer steps, at a surface C atom at a step's edge", "r²SCAN+rVV10": 1.8, "HSE06-D3(BJ)": 1.81, "rev-vdW-DF2": 1.79, "RPBE": 2.15, "ωB97M-V": 2.04}, {"member": "(0001), at a surface Si atom", "r²SCAN+rVV10": 1.57, "CCSD(T) on a cluster": 1.83, "HSE06-D3(BJ)": 1.59, "rev-vdW-DF2": 1.54, "RPBE": 2.03, "ωB97M-V": 1.89}], "agreement": {"margin": 0.03, "all methods but CCSD(T) on a cluster and RPBE": {"on_each_member's_sign": {"agree": 3, "disagree": 0}, "on_each_pair's_order": {"agree": 2, "disagree": 1}}, "all methods": {"on_each_member's_sign": {"agree": 3, "disagree": 0}, "on_each_pair's_order": {"agree": 1, "disagree": 1, "too_close_to_tell": 1}}, "HSE06-D3(BJ) against r²SCAN+rVV10": {"on_each_member's_sign": {"agree": 3, "disagree": 0}, "on_each_pair's_order": {"agree": 2, "disagree": 0, "too_close_to_tell": 1}, "mean_difference": 0.02, "mean_absolute_difference_as_percent_of_the_mean_size": 1.2, "mean_absolute_difference_in_changes_between_members_as_percent_of_their_mean_size": 8.7}, "rev-vdW-DF2 against r²SCAN+rVV10": {"on_each_member's_sign": {"agree": 3, "disagree": 0}, "on_each_pair's_order": {"agree": 2, "disagree": 0, "too_close_to_tell": 1}, "mean_difference": -0.03, "mean_absolute_difference_as_percent_of_the_mean_size": 1.7, "mean_absolute_difference_in_changes_between_members_as_percent_of_their_mean_size": 17.4}, "ωB97M-V against r²SCAN+rVV10": {"on_each_member's_sign": {"agree": 3, "disagree": 0}, "on_each_pair's_order": {"agree": 2, "disagree": 0, "too_close_to_tell": 1}, "mean_difference": 0.287, "mean_absolute_difference_as_percent_of_the_mean_size": 16.6, "mean_absolute_difference_in_changes_between_members_as_percent_of_their_mean_size": 34.8}, "RPBE against r²SCAN+rVV10": {"on_each_member's_sign": {"agree": 3, "disagree": 0}, "on_each_pair's_order": {"agree": 1, "disagree": 0, "too_close_to_tell": 2}, "mean_difference": 0.337, "mean_absolute_difference_as_percent_of_the_mean_size": 19.5, "mean_absolute_difference_in_changes_between_members_as_percent_of_their_mean_size": 113.0}, "CCSD(T) on a cluster against r²SCAN+rVV10": {"on_each_member's_sign": {"agree": 2, "disagree": 0}, "on_each_pair's_order": {"agree": 1, "disagree": 0}, "mean_difference": 0.26, "mean_absolute_difference_as_percent_of_the_mean_size": 15.4, "mean_absolute_difference_in_changes_between_members_as_percent_of_their_mean_size": 0.0}}}, {"quantity": "the saddle's energy from the gas, in eV", "methods_and_checks": [{"for": ["(000-1) with bilayer steps, at a surface Si atom at a step's edge", "(0001), at a surface Si atom"], "about": "Plane-wave PAW DFT on slabs in the DFT code, with no zero-point terms. A learned potential proposed the structures, r²SCAN+rVV10 converged them, and any other method is a single point on those. This sort of step hasn't been checked against measurements. Where 17 of our saddles' energies from the gas were set against experiments, mostly for small molecules on silicon and metals, r²SCAN+rVV10 was off by 0.38 eV on average (70% of their mean size), and too low in 16. On the same structures the error was 0.30 eV (55%) in rev-vdW-DF2, 0.28 eV (51%) in RPBE. RPBE has no dispersion term, so can put a state that dispersion binds, as it does a large adsorbed molecule, far too high. The methods' agreement is therefore also counted without it. A value “on a cluster” is a hybrid's on the slab, corrected to the named method on a cluster that is cut from it, and so isn't independent of that hybrid's."}, {"for": ["(0001) with bilayer steps, at a surface C atom at a step's edge"], "about": "Plane-wave PAW DFT on slabs in the DFT code, with no zero-point terms. A learned potential proposed the structures, r²SCAN+rVV10 converged them, and any other method is a single point on those. This sort of step hasn't been checked against measurements. Where 17 of our saddles' energies from the gas were set against experiments, mostly for small molecules on silicon and metals, r²SCAN+rVV10 was off by 0.38 eV on average (70% of their mean size), and too low in 16. On the same structures the error was 0.30 eV (55%) in rev-vdW-DF2, 0.28 eV (51%) in RPBE. RPBE has no dispersion term, so can put a state that dispersion binds, as it does a large adsorbed molecule, far too high. The methods' agreement is therefore also counted without it."}], "members": [{"member": "(000-1) with bilayer steps, at a surface Si atom at a step's edge", "r²SCAN+rVV10": 1.08, "CCSD(T) on a cluster": 1.3, "HSE06-D3(BJ)": 0.95, "rev-vdW-DF2": 1.08, "RPBE": 2.0, "ωB97M-V": 1.34}, {"member": "(0001) with bilayer steps, at a surface C atom at a step's edge", "r²SCAN+rVV10": 1.31, "HSE06-D3(BJ)": 1.21, "rev-vdW-DF2": 1.33, "RPBE": 2.15, "ωB97M-V": 1.51}, {"member": "(0001), at a surface Si atom", "r²SCAN+rVV10": 1.19, "CCSD(T) on a cluster": 1.4, "HSE06-D3(BJ)": 1.06, "rev-vdW-DF2": 1.17, "RPBE": 2.03, "ωB97M-V": 1.43}], "agreement": {"margin": 0.03, "all methods but CCSD(T) on a cluster and RPBE": {"on_each_member's_sign": {"agree": 3, "disagree": 0}, "on_each_pair's_order": {"agree": 3, "disagree": 0}}, "all methods": {"on_each_member's_sign": {"agree": 3, "disagree": 0}, "on_each_pair's_order": {"agree": 2, "disagree": 0, "too_close_to_tell": 1}}, "HSE06-D3(BJ) against r²SCAN+rVV10": {"on_each_member's_sign": {"agree": 3, "disagree": 0}, "on_each_pair's_order": {"agree": 3, "disagree": 0}, "mean_difference": -0.12, "mean_absolute_difference_as_percent_of_the_mean_size": 10.1, "mean_absolute_difference_in_changes_between_members_as_percent_of_their_mean_size": 13.0}, "rev-vdW-DF2 against r²SCAN+rVV10": {"on_each_member's_sign": {"agree": 3, "disagree": 0}, "on_each_pair's_order": {"agree": 3, "disagree": 0}, "mean_difference": 0.0, "mean_absolute_difference_as_percent_of_the_mean_size": 1.1, "mean_absolute_difference_in_changes_between_members_as_percent_of_their_mean_size": 17.4}, "ωB97M-V against r²SCAN+rVV10": {"on_each_member's_sign": {"agree": 3, "disagree": 0}, "on_each_pair's_order": {"agree": 3, "disagree": 0}, "mean_difference": 0.233, "mean_absolute_difference_as_percent_of_the_mean_size": 19.6, "mean_absolute_difference_in_changes_between_members_as_percent_of_their_mean_size": 26.1}, "RPBE against r²SCAN+rVV10": {"on_each_member's_sign": {"agree": 3, "disagree": 0}, "on_each_pair's_order": {"agree": 2, "disagree": 0, "too_close_to_tell": 1}, "mean_difference": 0.867, "mean_absolute_difference_as_percent_of_the_mean_size": 72.6, "mean_absolute_difference_in_changes_between_members_as_percent_of_their_mean_size": 34.8}, "CCSD(T) on a cluster against r²SCAN+rVV10": {"on_each_member's_sign": {"agree": 2, "disagree": 0}, "on_each_pair's_order": {"agree": 1, "disagree": 0}, "mean_difference": 0.215, "mean_absolute_difference_as_percent_of_the_mean_size": 18.9, "mean_absolute_difference_in_changes_between_members_as_percent_of_their_mean_size": 9.1}}}, {"quantity": "the adsorption energy, in eV", "methods_and_checks": [{"for": ["(000-1) with bilayer steps, at a surface Si atom at a step's edge", "(0001), at a surface Si atom"], "about": "Plane-wave PAW DFT on slabs in the DFT code, with no zero-point terms. A learned potential proposed the structures, r²SCAN+rVV10 converged them, and any other method is a single point on those. This sort of step hasn't been checked against measurements. Where 17 of our saddles' energies from the gas were set against experiments, mostly for small molecules on silicon and metals, r²SCAN+rVV10 was off by 0.38 eV on average (70% of their mean size), and too low in 16. On the same structures the error was 0.30 eV (55%) in rev-vdW-DF2, 0.28 eV (51%) in RPBE. RPBE has no dispersion term, so can put a state that dispersion binds, as it does a large adsorbed molecule, far too high. The methods' agreement is therefore also counted without it. A value “on a cluster” is a hybrid's on the slab, corrected to the named method on a cluster that is cut from it, and so isn't independent of that hybrid's."}, {"for": ["(0001) with bilayer steps, at a surface C atom at a step's edge"], "about": "Plane-wave PAW DFT on slabs in the DFT code, with no zero-point terms. A learned potential proposed the structures, r²SCAN+rVV10 converged them, and any other method is a single point on those. This sort of step hasn't been checked against measurements. Where 17 of our saddles' energies from the gas were set against experiments, mostly for small molecules on silicon and metals, r²SCAN+rVV10 was off by 0.38 eV on average (70% of their mean size), and too low in 16. On the same structures the error was 0.30 eV (55%) in rev-vdW-DF2, 0.28 eV (51%) in RPBE. RPBE has no dispersion term, so can put a state that dispersion binds, as it does a large adsorbed molecule, far too high. The methods' agreement is therefore also counted without it."}], "members": [{"member": "(000-1) with bilayer steps, at a surface Si atom at a step's edge", "r²SCAN+rVV10": -0.72, "CCSD(T) on a cluster": -0.76, "HSE06-D3(BJ)": -0.88, "rev-vdW-DF2": -0.68, "RPBE": 0.13, "ωB97M-V": -0.77}, {"member": "(0001) with bilayer steps, at a surface C atom at a step's edge", "r²SCAN+rVV10": -0.49, "HSE06-D3(BJ)": -0.61, "rev-vdW-DF2": -0.46, "RPBE": 0.15, "ωB97M-V": -0.53}, {"member": "(0001), at a surface Si atom", "r²SCAN+rVV10": -0.38, "CCSD(T) on a cluster": -0.44, "HSE06-D3(BJ)": -0.53, "rev-vdW-DF2": -0.37, "RPBE": 0.21, "ωB97M-V": -0.46}], "agreement": {"margin": 0.03, "all methods but CCSD(T) on a cluster and RPBE": {"on_each_member's_sign": {"agree": 3, "disagree": 0}, "on_each_pair's_order": {"agree": 3, "disagree": 0}}, "all methods": {"on_each_member's_sign": {"agree": 0, "disagree": 3}, "on_each_pair's_order": {"agree": 2, "disagree": 0, "too_close_to_tell": 1}}, "HSE06-D3(BJ) against r²SCAN+rVV10": {"on_each_member's_sign": {"agree": 3, "disagree": 0}, "on_each_pair's_order": {"agree": 3, "disagree": 0}, "mean_difference": -0.143, "mean_absolute_difference_as_percent_of_the_mean_size": 27.0, "mean_absolute_difference_in_changes_between_members_as_percent_of_their_mean_size": 11.8}, "rev-vdW-DF2 against r²SCAN+rVV10": {"on_each_member's_sign": {"agree": 3, "disagree": 0}, "on_each_pair's_order": {"agree": 3, "disagree": 0}, "mean_difference": 0.0267, "mean_absolute_difference_as_percent_of_the_mean_size": 5.0, "mean_absolute_difference_in_changes_between_members_as_percent_of_their_mean_size": 8.8}, "ωB97M-V against r²SCAN+rVV10": {"on_each_member's_sign": {"agree": 3, "disagree": 0}, "on_each_pair's_order": {"agree": 3, "disagree": 0}, "mean_difference": -0.0567, "mean_absolute_difference_as_percent_of_the_mean_size": 10.7, "mean_absolute_difference_in_changes_between_members_as_percent_of_their_mean_size": 11.8}, "RPBE against r²SCAN+rVV10": {"on_each_member's_sign": {"agree": 0, "disagree": 3}, "on_each_pair's_order": {"agree": 2, "disagree": 0, "too_close_to_tell": 1}, "mean_difference": 0.693, "mean_absolute_difference_as_percent_of_the_mean_size": 130.8, "mean_absolute_difference_in_changes_between_members_as_percent_of_their_mean_size": 76.5}, "CCSD(T) on a cluster against r²SCAN+rVV10": {"on_each_member's_sign": {"agree": 2, "disagree": 0}, "on_each_pair's_order": {"agree": 1, "disagree": 0}, "mean_difference": -0.05, "mean_absolute_difference_as_percent_of_the_mean_size": 9.1, "mean_absolute_difference_in_changes_between_members_as_percent_of_their_mean_size": 5.9}}}, {"quantity": "the reaction energy, in eV", "methods_and_checks": [{"for": ["(000-1) with bilayer steps, at a surface Si atom at a step's edge", "(0001), at a surface Si atom"], "about": "Plane-wave PAW DFT on slabs in the DFT code, with no zero-point terms. A learned potential proposed the structures, r²SCAN+rVV10 converged them, and any other method is a single point on those. This sort of step hasn't been checked against measurements. Where 17 of our saddles' energies from the gas were set against experiments, mostly for small molecules on silicon and metals, r²SCAN+rVV10 was off by 0.38 eV on average (70% of their mean size), and too low in 16. On the same structures the error was 0.30 eV (55%) in rev-vdW-DF2, 0.28 eV (51%) in RPBE. RPBE has no dispersion term, so can put a state that dispersion binds, as it does a large adsorbed molecule, far too high. The methods' agreement is therefore also counted without it. A value “on a cluster” is a hybrid's on the slab, corrected to the named method on a cluster that is cut from it, and so isn't independent of that hybrid's."}, {"for": ["(0001) with bilayer steps, at a surface C atom at a step's edge"], "about": "Plane-wave PAW DFT on slabs in the DFT code, with no zero-point terms. A learned potential proposed the structures, r²SCAN+rVV10 converged them, and any other method is a single point on those. This sort of step hasn't been checked against measurements. Where 17 of our saddles' energies from the gas were set against experiments, mostly for small molecules on silicon and metals, r²SCAN+rVV10 was off by 0.38 eV on average (70% of their mean size), and too low in 16. On the same structures the error was 0.30 eV (55%) in rev-vdW-DF2, 0.28 eV (51%) in RPBE. RPBE has no dispersion term, so can put a state that dispersion binds, as it does a large adsorbed molecule, far too high. The methods' agreement is therefore also counted without it."}], "members": [{"member": "(000-1) with bilayer steps, at a surface Si atom at a step's edge", "r²SCAN+rVV10": -0.15, "CCSD(T) on a cluster": -0.21, "HSE06-D3(BJ)": -0.35, "rev-vdW-DF2": -0.19, "RPBE": 0.25, "ωB97M-V": -0.13}, {"member": "(0001) with bilayer steps, at a surface C atom at a step's edge", "r²SCAN+rVV10": -0.64, "HSE06-D3(BJ)": -0.82, "rev-vdW-DF2": -0.61, "RPBE": 0.02, "ωB97M-V": -0.7}, {"member": "(0001), at a surface Si atom", "r²SCAN+rVV10": -0.28, "CCSD(T) on a cluster": -0.39, "HSE06-D3(BJ)": -0.5, "rev-vdW-DF2": -0.32, "RPBE": 0.09, "ωB97M-V": -0.29}], "agreement": {"margin": 0.03, "all methods but CCSD(T) on a cluster and RPBE": {"on_each_member's_sign": {"agree": 3, "disagree": 0}, "on_each_pair's_order": {"agree": 3, "disagree": 0}}, "all methods": {"on_each_member's_sign": {"agree": 0, "disagree": 2, "too_close_to_tell": 1}, "on_each_pair's_order": {"agree": 3, "disagree": 0}}, "HSE06-D3(BJ) against r²SCAN+rVV10": {"on_each_member's_sign": {"agree": 3, "disagree": 0}, "on_each_pair's_order": {"agree": 3, "disagree": 0}, "mean_difference": -0.2, "mean_absolute_difference_as_percent_of_the_mean_size": 56.1, "mean_absolute_difference_in_changes_between_members_as_percent_of_their_mean_size": 8.2}, "rev-vdW-DF2 against r²SCAN+rVV10": {"on_each_member's_sign": {"agree": 3, "disagree": 0}, "on_each_pair's_order": {"agree": 3, "disagree": 0}, "mean_difference": -0.0167, "mean_absolute_difference_as_percent_of_the_mean_size": 10.3, "mean_absolute_difference_in_changes_between_members_as_percent_of_their_mean_size": 14.3}, "ωB97M-V against r²SCAN+rVV10": {"on_each_member's_sign": {"agree": 3, "disagree": 0}, "on_each_pair's_order": {"agree": 3, "disagree": 0}, "mean_difference": -0.0167, "mean_absolute_difference_as_percent_of_the_mean_size": 8.4, "mean_absolute_difference_in_changes_between_members_as_percent_of_their_mean_size": 16.3}, "RPBE against r²SCAN+rVV10": {"on_each_member's_sign": {"agree": 0, "disagree": 2, "too_close_to_tell": 1}, "on_each_pair's_order": {"agree": 3, "disagree": 0}, "mean_difference": 0.477, "mean_absolute_difference_as_percent_of_the_mean_size": 133.6, "mean_absolute_difference_in_changes_between_members_as_percent_of_their_mean_size": 59.2}, "CCSD(T) on a cluster against r²SCAN+rVV10": {"on_each_member's_sign": {"agree": 2, "disagree": 0}, "on_each_pair's_order": {"agree": 1, "disagree": 0}, "mean_difference": -0.085, "mean_absolute_difference_as_percent_of_the_mean_size": 39.5, "mean_absolute_difference_in_changes_between_members_as_percent_of_their_mean_size": 38.5}}}]}